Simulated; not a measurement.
{"formula": "BiMg2ZrO6", "space_group": "R3", "property": "electric field gradients and quadrupole couplings", "method": {"name": "r²SCAN", "program": "dft", "known_error": "In our tests on 74 crystals, none a known magnet or with a U, 83 quadrupole couplings lay typically 10% from the measured ones, but small ones can be far off, and in four salts with nearly degenerate d orbitals Fe's Mössbauer splittings were mostly 1.6 to 3 times too large."}, "notes": ["The gradients are for atoms at rest. Vzz is the tensor's principal value of largest size. A coupling is the size of eQVzz/h, for the isotope's tabulated quadrupole moment Q (Stone, IAEA, INDC(NDS)-0833, 2021, and for Bi arXiv:2503.19488). A site's number counts its element's sites in the structure's order. The gradients are calculated with harder PAW data than usual, which can change the gradients at elements other than Bi by about a tenth.", "Spin–orbit coupling is left out, which can move the gradients at and beside Bi. In our tests it moved some heavy elements' by next to nothing, and Bi's in Bi₂Se₃ by over half.", "The gradients are those of the magnetic state, whose order, uneven filling of the orbitals or slight distortion can give a site a gradient or an asymmetry that the structure's symmetry forbids. Where it makes a site's atoms differ, the largest is given. An NQR line leaves out the hyperfine field of that order, which would split it.", "The remaining notes are on the crystal's structure and ground state.", "r²SCAN can choose the wrong magnetic order, or give one to a crystal that really has none."], "caution": "The crystal's structure or ground state is in some doubt; see the notes after the results.", "values": {"sites": {"Bi": {"Vzz_1e21_V_per_m2": 12.4, "asymmetry": 0.0, "Vzz_axis": "along c", "isotope": "209Bi", "quadrupole_coupling_size_MHz": 127, "highest_NQR_line_MHz": 21.1}, "Mg1": {"Vzz_1e21_V_per_m2": 0.6, "asymmetry": 0.0, "isotope": "25Mg", "quadrupole_coupling_size_MHz": 2.89, "highest_NQR_line_MHz": 0.867}, "Mg2": {"Vzz_1e21_V_per_m2": 0.36, "asymmetry": 0.0, "isotope": "25Mg", "quadrupole_coupling_size_MHz": 1.72, "highest_NQR_line_MHz": 0.517}, "Zr": {"Vzz_1e21_V_per_m2": 5.99, "asymmetry": 0.0, "isotope": "91Zr", "quadrupole_coupling_size_MHz": 25.5, "highest_NQR_line_MHz": 7.65}, "O1": {"Vzz_1e21_V_per_m2": 4.67, "asymmetry": 0.5, "isotope": "17O", "quadrupole_coupling_size_MHz": 2.89, "highest_NQR_line_MHz": 0.83}, "O2": {"Vzz_1e21_V_per_m2": 7.66, "asymmetry": 0.14, "isotope": "17O", "quadrupole_coupling_size_MHz": 4.74, "highest_NQR_line_MHz": 1.42}}}, "structure": {"cell": {"a": 5.389, "c": 14.334}, "sites": [["Bi", "3a", 0, 0, 0], ["Mg", "3a", 0, 0, 0.2135], ["Mg", "3a", 0, 0, 0.7162], ["Zr", "3a", 0, 0, 0.5035], ["O", "9b", 0.029, 0.6708, 0.7804], ["O", "9b", 0.0612, 0.364, 0.2777]], "relaxed_in": "r²SCAN", "starting_structure": "a calculated one from the Alexandria database"}, "ground_state": {"method": "r²SCAN", "program": "dft", "energy_above_hull_meV_per_atom": 82, "magnetic_order": "ferromagnetic", "kind_of_order_is_decided_in_this_method": false}, "notes_on_the_results": {"notes": ["By Löwdin's projections, Bi's p orbital along the axis of Vzz holds 0.56 electrons, and the two across it 0.56 each on average. These counts move charge from anions to cations, so they compare only between sites with like neighbours, and to about 0.03 electron. In our tests an imbalance of under 0.2 electron followed the gradient poorly.", "The remaining notes are on the crystal's structure and ground state.", "The magnetic order is undecided, since the lowest states are too close to rank with confidence.", "The gap depends on the order: in r²SCAN and on the same k-points, another state, with opposed spins and no net moment, has a gap that is 0.19 eV wider.", "In r²SCAN, a gap as narrow as this crystal's is often half the real one, or less.", "By the formula's charges, its Bi has a partly filled s shell, so in the real crystal those ions may split into two valences, and have no moments. In our tests the lowest forms of BaBiO₃, SrBiO₃ and BiO₂ had two Bi sites and no moments."]}, "run_times": {"this_property": ["r²SCAN single point with electric field gradients (10 atoms, 392 k-points, spin-polarised, 800 eV cutoff): 40 s on 16 vCPUs (AMD EPYC).", "r²SCAN single point (10 atoms, 392 k-points, spin-polarised): 26 s on 16 vCPUs (AMD EPYC).", "Together these used 18 vCPU-minutes."]}}